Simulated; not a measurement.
{"formula": "RbCdScCl6", "space_group": "P-31c", "property": "spin–orbit splittings at the band edges", "method": {"name": "r²SCAN with spin–orbit coupling", "program": "dft", "known_error": "In our tests on 11 semiconductors with no atom heavier than tellurium, r²SCAN's split-off energies were typically 5% under the measured ones (in Carrier and Wei, arXiv:cond-mat/0403409), while its gaps are usually too narrow, and its spin splittings have had only one test against measurement (Sakano et al., arXiv:1205.3005)."}, "notes": ["The bands, and so the gap, were made self-consistent with spin–orbit coupling, with no atom moved.", "The crystal has an inversion, which with time reversal keeps every level twofold, so no band's spins are split.", "The remaining notes are on the crystal's structure and ground state.", "The gap of a halide in r²SCAN+rVV10 is typically 25 to 35% too narrow, by our tests."], "structure": {"cell": {"a": 6.667, "c": 14.105}, "sites": [["Rb", "2b", 0, 0, 0], ["Cd", "2c", "1/3", "2/3", 0.25], ["Sc", "2d", "2/3", "1/3", 0.25], ["Cl", "12i", 0.0148, 0.3805, 0.6463]], "relaxed_in": "r²SCAN+rVV10", "starting_structure": "a calculated one from the Alexandria database"}, "values": {"r²SCAN_gap_without_the_coupling_eV": 4.21, "r²SCAN_gap_with_the_coupling_eV": 4.19, "valence_top_at": "Γ", "conduction_bottom_at": "Γ", "valence_spin_splitting_meV": 0, "valence_spin_splitting_coefficient_α_eV_Å": 0, "conduction_spin_splitting_meV": 0, "conduction_spin_splitting_coefficient_α_eV_Å": 0}, "ground_state": {"method": "r²SCAN+rVV10", "program": "dft", "energy_above_hull_meV_per_atom": 25, "magnetic_order": "none"}, "notes_on_the_results": {"notes": ["Without the coupling, neither edge is a threefold level that lies clear of the other bands, so no split-off energy is given."]}, "run_times": {"this_property": ["r²SCAN single point, 2 runs (18 atoms): 16 s (32 k-points) and 22 s (75 k-points) on 4 vCPUs (Intel Xeon).", "r²SCAN single point with band energies (18 atoms, 32 k-points, bands at 28 k-points): 13 s on 16 vCPUs (Intel Xeon).", "r²SCAN single point with band energies (18 atoms, 32 k-points, bands at 3 k-points): 18 s on 4 vCPUs (Intel Xeon).", "r²SCAN+SOC single point with band energies (18 atoms, 32 k-points, with a search for the band edges over many further k-points): 19 s on 16 vCPUs (Intel Xeon).", "Together these used 12 vCPU-minutes."]}}